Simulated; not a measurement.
{"material": "amorphous Si₅₆Al₃₀B₁₄ oxide", "family": "silicate glasses and oxynitrides", "design": {"base": "Si", "second": "B", "second_percent": 14, "third": "Al", "third_percent": 30, "fourth": null, "fourth_percent": 0, "nitrogen": 0}, "nominal_atomic_percent": {"Al": 10.79, "B": 5.04, "O": 64.03, "Si": 20.14}, "method": "One cell of this glass, which learned potentials quenched from the melt and DFT then relaxed. One cell's values scatter about the glass's. Springs kept the hot anions from pairing. So fast a quench leaves more disorder than a real glass has, and the composition may really crystallise or unmix. VASP then calculated the cells in r²SCAN+rVV10 at one k-point, without spin. A cell counts as relaxed if no force is over 0.15 eV/Å. A learned potential proposes how the ions follow a strain or a field, and directions in which it slides are pinned. That can leave one cell's modulus a fifth too high. The moduli are Voigt's averages, an upper bound. Neighbours are counted within 1.32 times the cation's usual distance to its three nearest anions, and their means are over the cations. The mean bond length averages each kind of bond's median. The formation energy is from the elements' crystals and molecules, whose runs had their own cutoff and k-meshes, with no correction. The electrons' responses are plain r²SCAN's. The spectrum is of independent electrons on a finer mesh, with the empty bands raised by HSE06's shift. Tauc's line is fitted where α is 30,000 to 200,000 per cm, and no gap is given where it ends well below the cells' lowest transitions. The index is at 633 nm, from ε∞ in a finite field, with that spectrum's dispersion.", "check_against_measurements": {"summary": "Against measurements on dense films and bulk glasses of oxides and oxynitrides, this method's mean error, and its root-mean-square error in a change, were: density 1% low and 5% (45 cases); Young's modulus 18% low and 21% (29 cases); index 1% high and 3% (34 cases); dielectric constant κ 3% low and 37% (76 cases); Tauc gap 13% low and 23% (31 cases, and 1 with no value). Over amorphous materials of all sorts, they were 1% high and 2% for 50 bond lengths, and 1% high and 13% for 53 coordination numbers. No formation energy or thermal conductivity was compared.", "properties": {"density": {"bar": "met", "least_change_taken_as_resolved": "12%"}, "Young's modulus": {"bar": "missed, with an error in a change of 21% (23% among films), against a bar of 11% and 64% for predicting no change", "least_change_taken_as_resolved": "26%"}, "refractive index": {"bar": "missed, with an error in a change of 4.1% among films, against a bar of 3.5% and 19% for predicting no change", "least_change_taken_as_resolved": "7%"}, "dielectric constant κ": {"bar": "missed, with an error in a change of 37% (45% among films), against a bar of 15% and 90% for predicting no change", "least_change_taken_as_resolved": "45%"}, "Tauc gap": {"bar": "missed, with an error in a change of 23%, against a bar of 9% and 39% for predicting no change", "least_change_taken_as_resolved": "26%"}, "mean bond length": {"bar": "missed, with an error in a change of 2.7% among films, against a bar of 2% and 22% for predicting no change", "least_change_taken_as_resolved": "4%"}, "mean coordination number": {"bar": "missed, with an error in a change of 13% (15% among films), against a bar of 10% and 69% for predicting no change", "least_change_taken_as_resolved": "17%"}}}, "atoms_in_the_cell": {"Al": 11, "B": 5, "O": 64, "Si": 20}, "density_g_per_cm3": 2.346, "youngs_modulus_gpa": 59.842, "mean_coordination": 3.917, "mean_bond_length_angstrom": 1.639, "formation_energy_ev_per_atom": -2.953, "static_dielectric_constant": 4.572, "refractive_index": 1.507, "tauc_gap_ev": 6.854, "bulk_modulus_gpa": 30.569, "shear_modulus_gpa": 25.492, "electronic_dielectric_constant": 2.246, "hse06_gap_between_levels_at_gamma_ev": 6.274, "failures": [], "structure_from_the_learned_potential": {"cubic_cell_side_angstrom": 11.19, "positions_angstrom": {"Al": [[6.815, 4.873, 1.401], [9.429, 0.422, 1.355], [5.358, 2.948, 6.722], [9.284, 7.278, 8.981], [6.154, 5.153, 9.572], [7.461, 1.003, 10.859], [0.191, 10.045, 8.721], [2.606, 1.671, 0.942], [4.598, 1.415, 3.883], [9.543, 9.554, 10.521], [7.41, 6.928, 3.372]], "B": [[2.943, 0.17, 5.29], [1.046, 4.512, 0.656], [2.536, 8.218, 2.506], [3.761, 0.726, 7.812], [7.362, 9.192, 5.004]], "O": [[1.769, 0.19, 1.011], [5.641, 7.239, 6.656], [10.226, 0.134, 5.461], [8.192, 10.06, 4.349], [5.99, 1.101, 2.948], [1.556, 9.851, 10.01], [3.751, 4.848, 2.37], [1.898, 8.379, 3.706], [10.257, 4.067, 3.678], [0.206, 6.432, 3.978], [3.899, 8.771, 10.171], [10.583, 8.939, 4.374], [9.444, 3.205, 7.478], [3.82, 11.13, 4.321], [0.451, 5.241, 1.638], [6.098, 3.333, 1.582], [4.35, 1.967, 8.144], [1.382, 6.718, 8.658], [6.797, 8.165, 4.355], [0.954, 7.714, 6.142], [6.895, 2.434, 7.41], [7.849, 2.931, 3.63], [8.548, 1.949, 9.62], [4.783, 2.511, 5.178], [3.318, 2.169, 2.615], [10.331, 8.712, 9.023], [10.398, 1.498, 0.346], [5.215, 6.593, 9.371], [4.48, 5.984, 4.658], [3.457, 1.922, 10.703], [8.006, 7.338, 7.857], [8.044, 7.529, 1.861], [2.057, 8.79, 1.345], [6.053, 8.946, 8.648], [10.174, 5.856, 9.287], [8.467, 4.69, 1.85], [7.168, 9.379, 6.351], [6.983, 5.864, 11.142], [0.665, 4.382, 7.894], [1.635, 4.141, 3.724], [7.955, 1.544, 1.321], [10.835, 9.746, 0.539], [8.402, 10.721, 0.062], [0.454, 2.131, 6.496], [10.001, 11.112, 2.857], [7.622, 4.457, 8.955], [8.163, 5.616, 4.238], [5.139, 3.8, 9.909], [2.584, 8.81, 7.835], [1.838, 3.407, 1.174], [8.645, 7.945, 10.561], [3.666, 7.435, 2.456], [5.926, 1.238, 10.231], [1.608, 0.271, 5.006], [3.37, 0.435, 6.585], [3.161, 6.402, 6.776], [6.162, 8.308, 0.056], [1.06, 4.776, 10.532], [5.15, 4.664, 6.959], [10.178, 11.083, 9.471], [0.02, 2.26, 9.122], [0.772, 10.847, 7.382], [3.635, 11.034, 8.844], [5.983, 6.067, 2.534]], "Si": [[10.143, 1.442, 9.973], [8.674, 4.334, 3.408], [6.952, 2.248, 2.437], [4.75, 2.263, 9.839], [9.758, 10.36, 4.24], [5.346, 8.109, 9.855], [4.663, 6.03, 6.285], [0.604, 7.896, 4.555], [0.503, 5.442, 9.125], [6.735, 8.187, 7.358], [2.706, 3.682, 2.624], [8.044, 3.085, 8.286], [0.449, 0.552, 6.096], [7.472, 7.424, 0.394], [0.303, 4.996, 3.28], [4.437, 6.147, 3.076], [2.027, 7.363, 7.317], [2.998, 9.604, 9.169], [11.033, 3.017, 7.681], [1.239, 9.948, 0.562]]}}, "structure_relaxed_by_dft": {"cubic_cell_side_angstrom": 11.108, "positions_angstrom": {"Al": [[6.786, 4.81, 1.396], [9.423, 0.336, 1.274], [5.32, 2.917, 6.638], [9.183, 7.188, 8.885], [6.118, 5.144, 9.498], [7.411, 1.036, 10.755], [0.168, 9.961, 8.588], [2.559, 1.652, 0.93], [4.589, 1.34, 3.815], [9.418, 9.494, 10.349], [7.38, 6.86, 3.379]], "B": [[2.964, 0.113, 5.227], [1.032, 4.47, 0.699], [2.468, 8.14, 2.493], [3.725, 0.724, 7.746], [7.292, 9.169, 4.984]], "O": [[1.761, 0.154, 0.996], [5.492, 7.258, 6.632], [10.156, 0.189, 5.424], [8.104, 10.058, 4.333], [5.984, 1.009, 2.895], [1.488, 9.749, 9.918], [3.734, 4.794, 2.334], [1.872, 8.307, 3.714], [10.199, 3.991, 3.729], [0.184, 6.371, 4.032], [3.859, 8.764, 10.184], [10.466, 8.884, 4.383], [9.415, 3.219, 7.371], [3.85, 10.957, 4.268], [0.449, 5.204, 1.687], [6.077, 3.268, 1.569], [4.314, 1.977, 8.057], [1.39, 6.719, 8.675], [6.77, 8.109, 4.344], [0.92, 7.71, 6.164], [6.866, 2.416, 7.302], [7.795, 2.852, 3.642], [8.5, 1.979, 9.513], [4.74, 2.462, 5.098], [3.312, 2.107, 2.594], [10.21, 8.638, 8.875], [10.367, 1.468, 0.295], [5.16, 6.576, 9.342], [4.443, 5.956, 4.608], [3.391, 1.947, 10.608], [7.881, 7.265, 7.788], [8.05, 7.457, 1.877], [1.917, 8.665, 1.338], [5.996, 8.929, 8.643], [10.096, 5.794, 9.232], [8.428, 4.63, 1.882], [7.078, 9.361, 6.333], [6.963, 5.811, 11.066], [0.713, 4.4, 7.826], [1.662, 4.107, 3.76], [7.963, 1.521, 1.291], [10.666, 9.743, 0.509], [8.296, 10.641, 11.098], [0.536, 2.162, 6.397], [9.956, 11.04, 2.823], [7.567, 4.46, 8.839], [8.083, 5.536, 4.269], [5.098, 3.804, 9.833], [2.658, 8.732, 7.787], [1.797, 3.35, 1.213], [8.569, 7.881, 10.458], [3.615, 7.38, 2.409], [5.869, 1.245, 10.134], [1.632, 0.258, 4.92], [3.384, 0.384, 6.519], [3.075, 6.287, 6.72], [6.122, 8.249, 0.131], [1.058, 4.741, 10.496], [5.13, 4.634, 6.883], [10.077, 11.008, 9.32], [0.062, 2.252, 9.007], [0.818, 10.786, 7.299], [3.559, 10.999, 8.812], [5.958, 6.024, 2.503]], "Si": [[10.088, 1.444, 9.846], [8.617, 4.257, 3.444], [6.942, 2.174, 2.414], [4.692, 2.273, 9.752], [9.676, 10.323, 4.215], [5.294, 8.085, 9.852], [4.594, 5.993, 6.234], [0.574, 7.851, 4.574], [0.522, 5.415, 9.094], [6.627, 8.163, 7.327], [2.706, 3.625, 2.642], [8.009, 3.088, 8.175], [0.488, 0.579, 6.016], [7.444, 7.364, 0.421], [0.311, 4.943, 3.327], [4.406, 6.107, 3.027], [2.018, 7.312, 7.3], [2.968, 9.551, 9.132], [11.007, 3.035, 7.58], [1.173, 9.858, 0.544]]}}, "run_times": ["melt and quench on the learned potential PET-MAD-S 1.6 (with VASP's single points, to correct its pressure), 6 runs (100 to 103 atoms): 4,350 to 5,046 s each on 4 vCPUs (AMD EPYC).", "r²SCAN+rVV10 relaxation in VASP, 6 runs (100 to 103 atoms): 171 to 663 s each on 16 vCPUs (AMD EPYC, Intel Xeon).", "r²SCAN response to a field in VASP, 4 runs (100 to 103 atoms): 861 to 1,732 s each on 16 vCPUs (AMD EPYC).", "r²SCAN+rVV10 force constants in VASP, 4 runs (100 to 103 atoms): 356 to 665 s each on 16 vCPUs (AMD EPYC, Intel Xeon).", "r²SCAN+rVV10 elastic constants in VASP, 5 runs (100 to 103 atoms): 601 to 1,463 s each on 16 vCPUs (AMD EPYC, Intel Xeon).", "HSE06 levels in VASP, 4 runs (100 to 103 atoms): 77 to 172 s each on 16 vCPUs (AMD EPYC).", "r²SCAN optical spectrum in VASP, 4 runs (100 to 103 atoms): 341 to 457 s each on 16 vCPUs (AMD EPYC, Intel Xeon).", "r²SCAN+rVV10 elastic constants in VASP, with no result: 625 s on 16 vCPUs (Intel Xeon)."]}